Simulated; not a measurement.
{"formula": "MgRhPdSb", "space_group": "F-43m", "property": "orbital make-up of the electronic states", "method": {"name": "r²SCAN, with Löwdin's projections of the states", "program": "our DFT code", "known_error": "In our tests on 61 crystals, our DFT code and VASP agreed within 0.05 eV on a centre and 1 point on a share nine times in ten, but another choice of orbitals often changes a share by 10 to 60% of itself, and typically moves a centre by 0.1 eV, or by 0.3 for an early metal's d and 0.7 for a metal's p."}, "notes": ["Our DFT code projects the states on free atoms' orbitals, made orthogonal by Löwdin's method, and our own script averages over energy, so counts and shares are approximate.", "A shell's centre is the mean energy of the middle 80% of its filled states, over all its element's atoms, and its marks are the means around their 10% and 90% points. Its count includes its share of the bonds, so a formally empty shell has one too.", "Energies are from the Fermi level, and states are counted down to −12 eV, or −17 for Sb 5s and Sb 5p. A shell may have gaps between its marks, so its centre is a mean and needn't be a level. Weight in a distant band can pull a mark far out, and the centre too.", "Densities of states are of both spins, and are converged to about 5%, except beside narrow peaks and in dips. Those at the Fermi level are averaged over about 0.1 eV, so beside a steep edge they take in its tail.", "The rest of the states lies in shells that aren't named, such as most elements' outer s, or in no orbital, as between the atoms. Most metals' empty p shells aren't projected on, so their neighbours' counts and shares take in part of that weight.", "These states are calculated without spin–orbit coupling, which would split Sb 5p."], "structure": {"cell": {"a": 6.395}, "sites": [["Mg", "4a", 0, 0, 0], ["Rh", "4c", 0.25, 0.25, 0.25], ["Pd", "4d", 0.75, 0.75, 0.75], ["Sb", "4b", 0.5, 0.5, 0.5]], "relaxed_in": "r²SCAN", "starting_structure": "a calculated one from the Alexandria database"}, "values": {"filled_shells": {"Rh 4d": {"electrons_per_atom": 8.8, "centre_eV": -2.39, "lower_mark_eV": -4.7, "upper_mark_eV": -0.7}, "Pd 4d": {"electrons_per_atom": 9.5, "centre_eV": -3.64, "lower_mark_eV": -5.4, "upper_mark_eV": -1.9}, "Sb 5s": {"electrons_per_atom": 1.6, "centre_eV": -10.74, "lower_mark_eV": -11.6, "upper_mark_eV": -4.8}, "Sb 5p": {"electrons_per_atom": 3.6, "centre_eV": -4.69, "lower_mark_eV": -6.6, "upper_mark_eV": -1.0}}, "states_at_the_fermi_level_per_eV_per_atom": 0.6, "mean_states_per_eV_per_atom_in_ranges_from_the_fermi_level": {"−1.5 to 0 eV": 0.52, "−0.3 to 0 eV": 0.68, "0 to 0.3 eV": 0.48, "0 to 1.5 eV": 0.32}, "shares_at_the_fermi_level_percent": {"Rh 4d": 39, "Sb 5p": 22, "Pd 4d": 13, "Sb 5s": 9, "the rest": 16}, "states_at_the_fermi_level_per_eV_per_atom_of_its_element": {"Rh 4d": 0.95, "Pd 4d": 0.31, "Sb 5s": 0.22, "Sb 5p": 0.54}}, "ground_state": {"method": "r²SCAN", "program": "our DFT code", "energy_above_hull_meV_per_atom": 109, "magnetic_order": "none"}, "notes_on_the_results": {"notes": ["Within 1.5 eV of the Fermi level the density of states, per eV and atom and averaged over about 0.1 eV, is highest (0.84) at −0.40 eV. It stays above half of that from −0.78 to +0.28 eV. Within 1.5 eV of the Fermi level it is lowest (0.13) at the upper end of that range."]}, "run_times": {"this_property": ["Our DFT code, r²SCAN single point with density of states (4 atoms, 10×10×10 k-mesh, 18×18×18 k-mesh for the density of states): 31 s on 4 vCPUs (Intel Xeon)."]}}